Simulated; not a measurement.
{"formula": "PdPt2In2", "space_group": "C2/c", "property": "optical response and colour of a metal", "method": {"name": "r²SCAN", "program": "dft", "known_error": "In our tests on 21 metals, its reflectance near 633 nm missed the measured one by 4 percentage points in the median, but by 19 to 28 in copper, TiN and AuAl₂, and in an earlier test by 38 in VN."}, "notes": ["The spectrum is that of independent particles, without local fields or spin–orbit coupling. The free electrons' damping isn't calculated, but taken as 0.1 eV. The transitions between bands are smeared by 0.1 eV, and their lifetimes, which would smooth peaks and dips, are left out.", "A reflectance is a flat surface's at normal incidence, and the colour is that of its mirror reflection in daylight. They and ε are means over polarisations. The film is free-standing and has that mean ε, and the sunlight is AM1.5G. The sphere is far smaller than the wavelength, and a value for a range is a mean over photon energy.", "The lowest plasmon is taken as the first energy at which ε₁ rises through zero with an ε₂ under 2, or under 5 if that zero is sharp."], "structure": {"cell": {"a": 9.726, "b": 5.159, "c": 7.528, "beta": 114.63}, "sites": [["Pd", "4e", 0, 0.1768, 0.25], ["Pt", "8f", 0.113, 0.3606, 0.9671], ["In", "8f", 0.1768, 0.1472, 0.6445]], "relaxed_in": "r²SCAN", "starting_structure": "a calculated one from the Alexandria database"}, "values": {"unscreened_plasma_energy_of_free_electrons_eV": 5.02, "least_unscreened_plasma_energy_over_polarisations_eV": 4.19, "polarisation_of_plasmon_and_onset": "in the direction in which the crystal conducts best", "lowest_plasmon_eV": null, "interband_onset_eV": null, "reflectance_percent": {"450 nm": 44, "550 nm": 54, "633 nm": 60, "650 nm": 61}, "permittivity_at_633_nm": {"ε1": -6.4, "ε2": 15}, "interband_ε2": {"0.5 eV": 76, "0.75 eV": 45, "1 eV": 32, "1.25 eV": 29, "1.5 eV": 23, "2 eV": 15, "3 eV": 11, "5 eV": 7.5}, "plasmonic_quality_−ε1/ε2_at_633_nm": 0.42, "colour_CIELAB": {"L*": 79, "a*": 2, "b*": 11, "C*": 11}, "sunlight_absorbed_by_an_opaque_piece_percent": 37, "daylight_through_a_10_nm_film_percent": 33, "width_of_hyperbolic_range_eV": 0.0, "absorption_of_a_small_sphere_in_water_um2_per_um3": {"400 to 700 nm": 21, "700 to 1350 nm": 5.0}, "mean_interband_ε2_from_800_to_2500_nm": 38}, "ground_state": {"method": "r²SCAN", "program": "dft", "energy_above_hull_meV_per_atom": 96, "magnetic_order": "none"}, "notes_on_the_results": {"notes": ["The free electrons' plasma energy is 5.02 eV (5.9 nearly perpendicular to the ab plane, 4.9 along b and 4.2 at 3° from a). The plasmon is given for light polarised in the direction in which the crystal conducts best. That polarisation's ε₁ first rises through zero at 3.03 eV, but with an ε₂ of 9.5 that is too damped to count as a plasmon. That polarisation has no plasmon up to 24 eV.", "For light polarised in the direction in which the crystal conducts best, the ε₂ of the transitions between bands is already over 1 at 0.3 eV, the lowest energy that is looked at, so no onset is given.", "At 633 nm, by axis, ε is −10 + 12i perpendicular to the ab plane, −5.2 + 16i along b and −3.7 + 18i along a. Depending on the polarisation, the reflectance runs from 56 to 66%, a contrast of 10 points.", "The absorption of a small sphere of it in water has no strong, clear peak between 0.5 and 5 eV, but rises to 52 μm² per μm³ by 5 eV. The sphere's plasmon needs ε₁ near −3.5 and a small ε₂.", "From 2.69 eV to 3.52 eV, ε₁ is negative for one polarisation and positive for another, and that is the widest of several such stretches. But to count as hyperbolic it has to be larger in size than ε₂ in both, and no such range is 0.05 eV wide. Within that stretch it comes nearest at 2.84 eV, where ε is −1.5 + 9.8i at 52° from a and 1.0 + 11i along b."]}, "run_times": {"this_property": ["r²SCAN single point with independent-particle optics (10 atoms, 360 k-points, 163 bands, k·p interpolation between the k-points): 99 s on 16 vCPUs (Intel Xeon)."]}}